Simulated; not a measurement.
{"formula": "Fe5Ni7", "space_group": "C2/m", "property": "magnetic ground state among collinear orders", "method": {"name": "r²SCAN", "program": "dft", "known_error": "On metals of V to Ni other than oxides and halides in our tests, it told rightly whether a magnet has a net moment or is an antiferromagnet in 82 of 96, made strong magnets' net moments 14% too large on average, and gave moments to 13 of 22 that have no magnetic order. Its competing phases and elements may have used any of our builds. Put on one zero, their energies agreed within 0.13 meV per atom in nine of ten, but about one magnetic run in fifty ended in another state."}, "notes": ["The moments are spins alone, and a site's is that within a sphere whose radius is about 0.4 of its atom's shortest bond.", "A label such as Fe1 counts that element's sites, in the structure's order.", "Moments that are too large can reverse the polarisation's sign, as they do in iron.", "r²SCAN puts the magnetic metals Cr, Fe and Co too low in energy beside many of their compounds, so one that has been made can seem unstable, most of all where that element is among its competing phases.", "In our tests r²SCAN made most magnetic metals' net moments too large, a few by over half. A weak moment can be several times too large, and even a large one may not be real."], "caution": "Some of these results are doubtful; see the notes after them.", "values": {"magnetic_order": "ferromagnetic", "kind_of_order_is_decided_in_this_method": true, "net_moment_μB_per_formula_unit": 19.29, "magnetisation_T": 1.69, "site_moments_μB": {"Fe1": 3.05, "Fe2": 2.93, "Fe3": 3.02, "Ni1": 0.82, "Ni2": 0.74, "Ni3": 0.73, "Ni4": 0.8}, "spin_polarisation_at_fermi_level_percent": -54, "list_of_orders": [{"order": "parallel spins", "energy_meV_per_magnetic_atom": 0}, {"order": "spins opposed in none of the Fe2–Fe2 pairs at 2.49 Å, none of the Fe2–Fe3 pairs at 2.59 Å, none of the Fe1–Fe3 pairs at 3.39 Å and all of the Fe2–Fe2 pairs at 4.23 Å", "energy_meV_per_magnetic_atom": 54}, {"order": "spins opposed in all of the Fe2–Fe2 pairs at 2.49 Å, all of the Fe2–Fe3 pairs at 2.59 Å, none of the Fe1–Fe3 pairs at 3.39 Å and all of the Fe2–Fe2 pairs at 4.23 Å", "energy_meV_per_magnetic_atom": 73}]}, "structure": {"cell": {"a": 12.715, "b": 2.553, "c": 9.204, "beta": 116.79}, "sites": [["Fe", "2a", 0, 0, 0], ["Fe", "4i", 0.1625, 0, 0.4882], ["Fe", "4i", 0.2948, 0, 0.2462], ["Ni", "2d", 0, 0.5, 0.5], ["Ni", "4i", 0.0376, 0, 0.749], ["Ni", "4i", 0.3348, 0, 0.0029], ["Ni", "4i", 0.3691, 0, 0.7543]], "relaxed_in": "r²SCAN", "starting_structure": "a calculated one from the Alexandria database"}, "ground_state": {"method": "r²SCAN", "program": "dft", "energy_above_hull_meV_per_atom": 60}, "notes_on_the_results": {"notes": ["By their coarse meshes of k-points, the list's energies can be several meV off.", "The polarisation is averaged over about 0.1 eV, and is negative since it favours the minority spin.", "Another structure of this formula, one from Alexandria in space group C2/m too but with its atoms arranged differently, lies 14 meV per atom below the crystal.", "This is the lowest state found from 31 collinear starts. The list's distances and energies, per Fe or Ni atom, are from rougher runs with fewer k-points, on the structure relaxed from parallel spins. With the two compared states relaxed and with the full k-points, the best other state lies 53 meV per Fe or Ni atom higher. The list leaves out further states, from +82 up."]}}